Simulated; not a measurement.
{"formula": "YAgZn4", "space_group": "P6/mmm", "property": "Bader charges", "method": {"name": "r²SCAN, with Bader's analysis of the density", "program": "our DFT code", "known_error": "In our tests on over 100 crystals, our DFT code's and VASP's mean charges of an element differed by 0.01 e in the median, and by about 0.3 e at most, in perchlorates, where our DFT code's match a calculation with all the electrons."}, "notes": ["A Bader charge is not an oxidation state: in a salt it's usually smaller, and in an alloy it also counts how the atoms share the space.", "Our own script averages the atoms' charges, and gives any maximum of the density on a bond between two like atoms of a non-metal or metalloid to those atoms.", "Electrons between the atoms, as in an electride, count as an atom's unless the density has a maximum there."], "structure": {"cell": {"a": 4.321, "c": 6.511}, "sites": [["Y", "1a", 0, 0, 0], ["Ag", "1b", 0, 0, 0.5], ["Zn", "4h", "1/3", "2/3", 0.2856]], "relaxed_in": "r²SCAN", "starting_structure": "a calculated one from the Alexandria database"}, "values": {"mean_charges_e": {"Y": 1.66, "Ag": -0.42, "Zn": -0.31}, "mean_basin_volumes_Å3": {"Y": 16.3, "Ag": 19.1, "Zn": 17.4}}, "ground_state": {"method": "r²SCAN", "program": "our DFT code", "energy_above_hull_meV_per_atom": 46, "magnetic_order": "none"}, "run_times": {"this_property": ["Our DFT code, r²SCAN single point with Bader charges (6 atoms, 1,152 k-points): 15 s on 4 vCPUs (AMD EPYC)."]}}